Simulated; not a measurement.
{"formula": "Na2BaZnSb2", "space_group": "Pmc2_1", "property": "relaxed structure and formation energy", "method": {"name": "r²SCAN+rVV10", "program": "dft"}, "notes": ["DFT took every step of the relaxation. No distortion of lower symmetry was looked for, except any that an order of spins or orbitals brings, so the crystal may be unstable against one.", "The values with spin–orbit coupling rest on a further run, with no atom moved. All the others leave it out.", "The hull is built from a list of measured and predicted phases of these elements, in the same method. Most of those were relaxed by a learned potential and then loosely by DFT, which in a few left the potential's cell as it was.", "A label such as Na1 counts that element's sites, in the structure's order.", "The formation energy is relative to bcc Na, bcc Ba, hcp Zn and rhombohedral Sb.", "Our list of phases has no other structure of this formula, so none was compared.", "Its two gaps alone don't show whether spin–orbit coupling has inverted the bands.", "With spin–orbit coupling a gap in r²SCAN+rVV10 is usually too narrow, unless the bands are inverted, so it needn't be nearer the real one than the gap without."], "caution": "Some of these results are doubtful; see the notes after them.", "structure": {"cell": {"a": 4.785, "b": 8.752, "c": 8.418}, "sites": [["Na", "2a", 0, 0.1576, 0], ["Na", "2b", 0.5, 0.0598, 0.3149], ["Ba", "2a", 0, 0.4373, 0.3525], ["Zn", "2b", 0.5, 0.3204, 0.6992], ["Sb", "2a", 0, 0.1648, 0.6386], ["Sb", "2b", 0.5, 0.3707, 0.0637]], "relaxed_in": "r²SCAN+rVV10", "before_relaxation": {"source": "a calculated one from the Alexandria database", "space_group": "Pmc2_1", "cell": {"a": 4.839, "b": 8.874, "c": 8.572}, "sites": [["Na", "2a", 0, 0.1578, 0], ["Na", "2b", 0.5, 0.06, 0.3097], ["Ba", "2a", 0, 0.4385, 0.3545], ["Zn", "2b", 0.5, 0.3215, 0.695], ["Sb", "2a", 0, 0.1652, 0.6389], ["Sb", "2b", 0.5, 0.371, 0.0675]]}}, "values": {"formation_energy_eV_per_atom": -0.709, "energy_above_hull_meV_per_atom": 33, "cohesive_energy_eV_per_atom": 2.67, "band_gap_eV": 0.21, "gap_is_direct": true, "least_direct_gap_eV": 0.21, "density_g_per_cm3": 4.64, "volume_Å3_per_atom": 29.38, "magnetic_order": "none", "formation_energy_with_spin_orbit_eV_per_atom": -0.71, "band_gap_with_spin_orbit_eV": 0.1, "least_direct_gap_with_spin_orbit_eV": 0.1, "dimensions_of_bonding": 3, "is_polar": true, "nearest_neighbours_Å": {"Zn–Sb": 2.8, "Na–Sb": 3.04, "Ba–Sb": 3.39, "Na–Na": 3.43}, "neighbours": {"Na1": "4 Sb (1 at 3.04, 1 at 3.05 and 2 at 3.08 Å), 4 Na (2 at 3.43 and 2 at 3.67 Å), 2 Ba at 3.76 and 3.85 Å and 2 Zn at 3.76 Å", "Na2": "4 Na (2 at 3.43 and 2 at 3.67 Å), 5 Sb (2 at 3.43, 1 at 3.45 and 2 at 3.74 Å), 1 Zn at 3.47 Å and 2 Ba at 4.09 Å [1 more Zn at 3.96 Å]", "Ba": "5 Sb (1 at 3.39, 2 at 3.42 and 2 at 3.46 Å), 4 Zn (2 at 3.45 and 2 at 3.91 Å) and 4 Na (1 at 3.76, 1 at 3.85 and 2 at 4.09 Å) [1 more Sb at 3.92 Å]", "Zn": "4 Sb (2 at 2.80, 1 at 2.93 and 1 at 3.10 Å), 4 Ba (2 at 3.45 and 2 at 3.91 Å) and 3 Na (1 at 3.47 and 2 at 3.76 Å)", "Sb1": "2 Zn at 2.80 Å, 6 Na (2 at 3.04 to 3.05 and 4 at 3.43 to 3.74 Å) and 1 Ba at 3.39 Å [1 more Ba at 3.92 Å]", "Sb2": "2 Zn at 2.93 and 3.10 Å, 3 Na (2 at 3.08 and 1 at 3.45 Å) and 4 Ba (2 at 3.42 and 2 at 3.46 Å)"}, "lowest_mixture_of_other_formulas": [{"formula": "Na11Zn2Sb5", "space_group": "P-1", "share_of_atoms": 0.5, "formation_energy_eV_per_atom": -0.522, "structure_is_from": "OQMD"}, {"formula": "Ba2ZnSb2", "space_group": "Ibam", "share_of_atoms": 0.417, "formation_energy_eV_per_atom": -1.075, "structure_is_from": "the Materials Project"}, {"formula": "NaZnSb", "space_group": "Pnma", "share_of_atoms": 0.083, "formation_energy_eV_per_atom": -0.402, "structure_is_by_analogy": true}], "energy_above_that_mixture_meV_per_atom": 33}, "notes_on_the_results": {"notes": ["With a gap as narrow as this crystal's, r²SCAN+rVV10 can put the wrong valley lowest, as it does in Ge.", "The NaZnSb in the mixture lies 11 meV per atom below a measured form, which is in space group P4/nmm (COD 7221369).", "No moments survive from a start with parallel spins.", "The band gap is direct, at Γ.", "In r²SCAN+rVV10, a gap as narrow as this crystal's is often half the real one, or less."], "on_the_method": {"known_error": "On compounds with a large volume per atom in our tests, it missed measured formation enthalpies by 0.06 eV per atom and volumes by 1.7% on average. Its competing phases and elements may have used any of our builds. Put on one zero, their energies agreed within 0.13 meV per atom in nine of ten, but about one magnetic run in fifty ended in another state."}}, "run_times": {"relaxation_and_ground_state": ["The learned potential PET-MAD, first guess at the structure, which DFT may not use (12 atoms): 12 s on 4 vCPUs (AMD EPYC).", "r²SCAN+rVV10 single point, 9 runs (12 atoms): from 13 s (32 k-points, light settings) to 39 s (128 k-points) on 4 vCPUs (Intel Xeon), summing to 3.8 min.", "r²SCAN+rVV10 single point, 2 runs (12 atoms): 12 s (90 k-points, spin-polarised, light settings) and 25 s (270 k-points) on 16 vCPUs (Intel Xeon).", "r²SCAN+rVV10 relaxation, 2 runs (12 atoms): 15 s (54 k-points, 4 steps) and 25 s (108 k-points, 5 steps) on 16 vCPUs (Intel Xeon).", "r²SCAN+rVV10 relaxation (12 atoms, 24 k-points, 5 steps): 35 s on 4 vCPUs (Intel Xeon).", "r²SCAN+rVV10 single point with band energies (12 atoms, 72 k-points, bands at 102 k-points): 30 s on 16 vCPUs (Intel Xeon).", "r²SCAN+rVV10 single point with band energies, 2 runs (12 atoms, 72 k-points, bands at 4 k-points): 23 to 26 s each on 4 vCPUs (Intel Xeon).", "r²SCAN+rVV10+SOC single point with band energies, 2 runs (12 atoms, 32 k-points): 24 s (bands at 12 k-points) and 24 s (with a search for the band edges over many further k-points) on 16 vCPUs.", "Together these used 63 vCPU-minutes."]}}